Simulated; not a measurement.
{"formula": "Sr2LaWO6", "space_group": "C2/m", "property": "band gap", "method": {"name": "HSE06, without phonons or spin–orbit coupling", "program": "dft", "known_error": "In our one test on a magnet of a 4d or 5d metal HSE06's gap was about 2 eV wider than the measured one, and in 44 magnetic insulators of 3d metals it missed by 0.7 eV on average."}, "notes": ["Whether the gap is direct is judged in the zone of the magnetic cell, which is twice as large as the crystal's primitive cell and folds its bands.", "Spin–orbit coupling, which is left out, may change this gap.", "An atomic sphere holds only a third to three quarters of a 4d or 5d ion's spin.", "The remaining notes are on the crystal's structure and ground state.", "The gap in r²SCAN+U may be too narrow, but a U on Mo or W can also open a gap in a crystal that is really a metal.", "The magnetic orders were compared without spin–orbit coupling, which is strong on W, and can change which is lowest.", "r²SCAN+U can choose the wrong magnetic order, or give one to a crystal that really has none.", "A U can give moments to a compound with one d electron that really has none, as it does the metal SrVO₃, and VO₂, whose ions really pair."], "caution": "Some of these results are doubtful; see the notes after them.", "structure": {"cell": {"a": 10.15, "b": 6.001, "c": 6.016, "beta": 124.55}, "sites": [["Sr", "4i", 0.2452, 0, 0.7204], ["La", "2a", 0, 0, 0], ["W", "2d", 0, 0.5, 0.5], ["O", "4i", 0.2845, 0, 0.1788], ["O", "8j", 0.0619, 0.2648, 0.3347]], "relaxed_in": "r²SCAN+U (U = 3 eV on W)", "starting_structure": "a calculated one from the Alexandria database"}, "values": {"band_gap_eV": 1.33, "gap_type": "indirect", "least_direct_gap_eV": 1.44, "band_gap_with_spin_orbit_eV": null, "sizes_of_the_largest_moments_within_atomic_spheres_μB": {"W": 0.41}}, "ground_state": {"method": "r²SCAN+U", "program": "dft", "energy_above_hull_meV_per_atom": 79, "band_gap_eV": 1.47, "band_gap_with_spin_orbit_eV": 1.46, "magnetic_order": "antiferromagnetic"}, "notes_on_the_results": {"notes": ["HSE06 can hold up moments and open a false gap in a compound of a 4d or 5d metal that is really a metal, as many ruthenates and molybdates are.", "HSE06 with spin–orbit coupling isn't set up here for magnets. The change that the coupling makes in r²SCAN+U would leave a gap of 1.32 eV, but what it does to this partly filled shell there needn't hold in HSE06.", "The remaining notes are on the crystal's structure and ground state.", "The lowest calculated mixture of competing phases rests on the fitted energy of W, with which that metal's compounds are usually off by 0.1 eV for each of its atoms, and seldom by over 0.3. Alloys and other metal-rich compounds of W are left out in r²SCAN+U, and one of them might lower the mixture."]}, "run_times": {"this_property": ["HSE06 single point with band energies, 2 runs (20 atoms, 24 k-points, bands at 5 k-points, spin-polarised): 45 to 46 s each on 16 vCPUs (AMD EPYC).", "PBEsol+U single point, 2 runs (20 atoms, 8 k-points, spin-polarised): 10 to 11 s each on 4 vCPUs (AMD EPYC).", "PBEsol+U search for the lowest filling of the orbitals (20 atoms, 8 k-points, spin-polarised, light settings): 67 s on 4 vCPUs (AMD EPYC).", "Together these used 30 vCPU-minutes."]}}